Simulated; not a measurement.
{"formula": "Ag2FeAlO4", "space_group": "P-3m1", "property": "infrared spectrum", "method": {"name": "r²SCAN+U (U = 2.5 eV on Fe), from the harmonic vibrations at Γ and the Born charges, with those charges from Berry phases, and with the electronic permittivity in PBEsol+U (U = 3.5 eV on Fe)", "program": "dft", "known_error": "In our tests of r²SCAN on 200 measured infrared and Raman lines of 41 crystals, half of the frequencies were within 1.6% and nine in ten within 7%, soft ones worst, but no intensity was compared with a measurement; none of those tests was on a magnet."}, "notes": ["By symmetry, the optical modes are 3A1g + 3Eg, seen in Raman spectra alone; and 4A2u + 4Eu, seen in infrared spectra alone.", "Only a few kinds of bond are examined in naming a mode's motion, so it may also stretch others.", "The magnetic order has less symmetry than the atoms, and the modes are averaged over its domains, so any splitting that it causes is left out.", "The lines are at their harmonic, transverse frequencies. Stability away from Γ wasn't calculated. Intensities are areas, averaged over directions and for a mole of the formula as it's written. A relative one has the largest as 100, and is null where symmetry forbids the line. Brackets give the direction of the field that is absorbed. Only the main shares of the kinetic energy are given.", "The remaining notes are on the crystal's structure and ground state.", "In our tests on oxides, the gap in r²SCAN with a U missed measured ones by 0.5 eV on average, and was about as often too wide as too narrow.", "r²SCAN+U can choose the wrong magnetic order, or give one to a crystal that really has none."], "caution": "Some of these results are doubtful; see the notes after them.", "values": {"infrared_active_lines": 8, "strongest_line_cm-1": 347, "its_intensity_km_per_mol": 1874, "total_intensity_km_per_mol": 5747, "highest_polar_longitudinal_frequency_cm-1": 768, "lines": [{"frequency_cm-1": 38, "symmetry": "Eu (⊥ c)", "relative_intensity": 0, "raman_active": false, "kinetic_energy": "O 41%, Fe 39%, Al 18%"}, {"frequency_cm-1": 57, "symmetry": "Eg", "relative_intensity": null, "raman_active": true, "kinetic_energy": "Ag 100%"}, {"frequency_cm-1": 92, "symmetry": "Eu (⊥ c)", "relative_intensity": 0, "raman_active": false, "kinetic_energy": "Ag 38%, O 27%, Al 23%"}, {"frequency_cm-1": 189, "symmetry": "A1g", "relative_intensity": null, "raman_active": true, "kinetic_energy": "Ag 96%"}, {"frequency_cm-1": 244, "symmetry": "A2u (∥ c)", "relative_intensity": 0, "raman_active": false, "kinetic_energy": "Fe 58%, O 22%"}, {"frequency_cm-1": 347, "symmetry": "Eu (⊥ c)", "relative_intensity": 100, "raman_active": false, "kinetic_energy": "O 66%, Fe 34%", "motion": "stretches Fe–O"}, {"frequency_cm-1": 350, "symmetry": "A2u (∥ c)", "relative_intensity": 1, "raman_active": false, "kinetic_energy": "Al 36%, Ag 32%, O 24%"}, {"frequency_cm-1": 364, "symmetry": "Eg", "relative_intensity": null, "raman_active": true, "kinetic_energy": "O 100%", "motion": "stretches Fe–O"}, {"frequency_cm-1": 402, "symmetry": "Eg", "relative_intensity": null, "raman_active": true, "kinetic_energy": "O 100%", "motion": "stretches Al–O"}, {"frequency_cm-1": 433, "symmetry": "Eu (⊥ c)", "relative_intensity": 98, "raman_active": false, "kinetic_energy": "Al 52%, O 48%", "motion": "stretches Al–O"}, {"frequency_cm-1": 574, "symmetry": "A2u (∥ c)", "relative_intensity": 78, "raman_active": false, "kinetic_energy": "O 76%", "motion": "stretches Fe–O"}, {"frequency_cm-1": 658, "symmetry": "A1g", "relative_intensity": null, "raman_active": true, "kinetic_energy": "O 99%", "motion": "stretches Fe–O"}, {"frequency_cm-1": 712, "symmetry": "A1g", "relative_intensity": null, "raman_active": true, "kinetic_energy": "O 97%"}, {"frequency_cm-1": 715, "symmetry": "A2u (∥ c)", "relative_intensity": 29, "raman_active": false, "kinetic_energy": "O 60%, Al 36%", "motion": "stretches Al–O"}]}, "structure": {"cell": {"a": 2.955, "c": 12.394}, "sites": [["Ag", "2d", "1/3", "2/3", 0.2543], ["Fe", "1a", 0, 0, 0], ["Al", "1b", 0, 0, 0.5], ["O", "2d", "1/3", "2/3", 0.0857], ["O", "2d", "1/3", "2/3", 0.4245]], "relaxed_in": "r²SCAN+U (U = 2.5 eV on Fe)", "starting_structure": "a calculated one from the Open Quantum Materials Database"}, "ground_state": {"method": "r²SCAN+U", "program": "dft", "energy_above_hull_meV_per_atom": 18, "magnetic_order": "antiferromagnetic"}, "notes_on_the_results": {"notes": ["HSE06 gave no electronic permittivity. The response to a field didn't converge with the k-points of our usual mesh, and no finer one was run. So PBEsol stood in for HSE06, with a U of 3.5 eV on Fe. In our tests PBEsol+U's value was 8 to 34% above HSE06's in seven magnets, and 81% in one with a narrow gap, so it doesn't compare well with another crystal's in HSE06.", "The second strongest line, at 433 cm⁻¹, is 98% as strong as the strongest, so a small error could make them change places.", "The Born charges, as means over directions and each element's atoms, are 1.14 for Ag, 3.47 for Fe, 3.29 for Al and −2.26 for O. A line's dipole needn't follow from the mean Born charges, since their principal values run from 0.77 to 1.88 for Ag and from 2.25 to 4.08 for Fe."]}, "run_times": {"this_property": ["r²SCAN+U finite-difference Γ-point phonons with their ground state (32 atoms, 48 k-points, spin-polarised): 12 min on 16 vCPUs (AMD EPYC).", "r²SCAN+U single point with Berry-phase polarisation, 33 runs (32 atoms, 90 k-points, spin-polarised): 21 to 78 s each on 16 vCPUs, summing to 25 min.", "HSE06 single point (32 atoms, 18 k-points, spin-polarised): 70 s on 16 vCPUs (Intel Xeon).", "HSE06 DFPT permittivity and Born charges with their ground state, with its SCF unconverged (32 atoms, 18 k-points, spin-polarised): 86 s on 32 vCPUs (AMD EPYC).", "HSE06 DFPT permittivity and Born charges with their ground state (32 atoms, 18 k-points, spin-polarised): 29 min on 32 vCPUs (AMD EPYC).", "PBEsol+U single point (32 atoms, 24 k-points, spin-polarised): 19 s on 4 vCPUs (AMD EPYC).", "PBEsol+U single point (32 atoms, 108 k-points, spin-polarised): 18 s on 16 vCPUs (AMD EPYC).", "PBEsol+U single point with band energies, 3 runs (32 atoms, 108 k-points, spin-polarised): from 21 s (bands at 17 k-points) to 55 s (bands at 69 k-points) on 16 vCPUs, summing to 98 s.", "PBEsol+U DFPT permittivity and Born charges with their ground state (32 atoms, 72 k-points, further k-points of its own for the field's response, spin-polarised): 5.6 min on 16 vCPUs (Intel Xeon).", "Together these used 28 vCPU-hours."]}}